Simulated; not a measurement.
{"formula": "Ca2As2O7", "space_group": "C2/m", "property": "large polarons", "method": {"name": "r²SCAN, by Fröhlich's model and Feynman's solution of it, from the band masses, the Born charges and the vibrations at Γ", "program": "dft", "known_error": "In our tests on six simple semiconductors and halides, the electrons' coupling lay within 20% of the value that follows from measurements in five (listed by Devreese, arXiv:cond-mat/0004497) and was half of it in CuCl (whose measured phonon we took from memory), and holes, edges of d or f bands and compounds of Pb, Bi or Po weren't tested."}, "notes": ["The remaining notes are on the crystal's structure and ground state.", "A real form can lie above another if it is made at high pressure or temperature. DFT can also misrank two forms, as r²SCAN puts rutile above anatase, and hcp Co above bcc.", "The gap in r²SCAN is typically 20 to 30% too narrow, by our tests."], "caution": "The crystal's structure or ground state is in some doubt; see the notes after the results.", "values": {"electron_frohlich_coupling": null, "electron_polaron_binding_meV": null, "electron_polaron_mass_m_e": null, "hole_frohlich_coupling": null, "hole_polaron_binding_meV": null, "hole_polaron_mass_m_e": null, "mean_longitudinal_polar_phonon_meV": null}, "structure": {"cell": {"a": 7.064, "b": 9.321, "c": 4.909, "beta": 101.5}, "sites": [["Ca", "4g", 0, 0.3067, 0], ["As", "4i", 0.226, 0, 0.4092], ["O", "2c", 0, 0, 0.5], ["O", "4i", 0.381, 0, 0.7135], ["O", "8j", 0.2341, 0.1494, 0.2237]], "relaxed_in": "r²SCAN", "starting_structure": "a calculated one from the Materials Project"}, "ground_state": {"method": "r²SCAN", "program": "dft", "energy_above_hull_meV_per_atom": 9, "magnetic_order": "none"}, "notes_on_the_results": {"notes": ["A vibration at Γ is imaginary, at 59i cm⁻¹, so the crystal would distort. That vibration's kinetic energy is 92% O. The model can't be solved with that vibration. ε∞, which doesn't depend on the vibrations, is 2.89.", "The remaining notes are on the crystal's structure and ground state.", "The crystal lies 9 meV per atom above another structure of this formula, one built by analogy with a form of Ca₂V₂O₇, in space group P-1."]}, "run_times": {"this_property": ["r²SCAN DFPT Γ-point phonons, permittivity and Born charges with their ground state (11 atoms, 60 k-points, further k-points of its own for the field's response): 19 s on 16 vCPUs (AMD EPYC).", "r²SCAN single point with band energies, 4 runs (11 atoms, 60 k-points): from 7 s (bands at 5 k-points) to 12 s (bands at 105 k-points) on 4 vCPUs (AMD EPYC), summing to 37 s.", "Together these used 7.5 vCPU-minutes."]}}